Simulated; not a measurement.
{"formula": "YAuIn", "space_group": "P-62m", "property": "phonon spectrum", "method": {"name": "harmonic phonons by finite displacements in r²SCAN", "program": "The DFT code for the forces and phonopy 4.13 for the interpolation, with our own scripts for the force constants and sums", "known_error": "In our tests on crystals that r²SCAN makes metals without moments, the entropy at 298 K was typically 2% from the measured one and at worst 13% too low (13 crystals), the highest optical frequency at Γ, without any longitudinal shift, typically 4% and at worst 14% (14), and the zone's boundary wasn't tested."}, "notes": ["The force constants are from frozen waves at 6 distinct wavevectors, on a superlattice that is at least 15 Å across.", "The electrons are smeared by 0.15 eV, which weakens any anomaly that comes from the Fermi surface.", "The sums over the modes are given whether or not the crystal survives to each temperature, and leave out anharmonicity, thermal expansion and the electrons' part.", "The k-points can move a metal's low modes far: in our tests a denser mesh raised one by half in one metal, and made a large imaginary one real in another.", "An instability that the Fermi surface causes between the calculated wavevectors could be missed, as could a weak one to a uniform strain.", "The Debye temperature is that of a Debye spectrum with the same mean frequency, and can lie far from the usual one, which rests on the sound waves.", "The dispersion's lines are in the reciprocal axes of the conventional cell, and run from Γ up to the wave that doubles the primitive cell. A point with * is interpolated, which is least sure for the lowest branches, and can make a real mode imaginary.", "The values leave out spin–orbit coupling."], "caution": "The crystal's structure or ground state is in some doubt; see the notes after the results.", "structure": {"cell": {"a": 7.756, "c": 3.935}, "sites": [["Y", "3f", 0.4033, 0, 0], ["Au", "1a", 0, 0, 0], ["Au", "2d", "1/3", "2/3", 0.5], ["In", "3g", 0.7378, 0, 0.5]], "relaxed_in": "r²SCAN", "starting_structure": "a measured one from the Crystallography Open Database"}, "values": {"has_imaginary_modes": false, "highest_frequency_cm-1": 182, "optical_frequencies_at_gamma_cm-1": [69, 70, 70, 72, 84, 84, 91, 99, 102, 102, 120, 120, 120, 121, 121, 126, 126, 140, 140, 150, 159, 159, 163, 171], "frequencies_at_zone_boundary_cm-1": {"A": [22, 61, 61, 61, 70, 72, 72, 83, 83, 98, 98, 101, 101, 116, 120, 120, 123, 130, 130, 130, 141, 150, 164, 164, 166, 166, 182], "L": [32, 43, 59, 59, 66, 71, 73, 79, 83, 85, 102, 107, 107, 115, 118, 123, 126, 129, 130, 133, 145, 147, 159, 160, 163, 173, 175], "M": [49, 52, 53, 55, 67, 68, 78, 79, 84, 93, 96, 99, 103, 107, 112, 118, 121, 127, 128, 135, 137, 142, 150, 153, 160, 164, 165]}, "dispersion_cm-1": {"(ζ, 0, 0)": {"ζ = 0": [0, 0, 0, 69, 70, 70, 72, 84, 84, 91, 99, 102, 102, 120, 120, 120, 121, 121, 126, 126, 140, 140, 150, 159, 159, 163, 171], "ζ = 1/4*": [28, 30, 47, 65, 67, 68, 70, 83, 85, 92, 99, 100, 102, 113, 114, 118, 125, 128, 128, 131, 136, 139, 148, 159, 161, 164, 166], "ζ = 1/2": [49, 52, 53, 55, 67, 68, 78, 79, 84, 93, 96, 99, 103, 107, 112, 118, 121, 127, 128, 135, 137, 142, 150, 153, 160, 164, 165]}, "(ζ, ζ, 0)": {"ζ = 0": [0, 0, 0, 69, 70, 70, 72, 84, 84, 91, 99, 102, 102, 120, 120, 120, 121, 121, 126, 126, 140, 140, 150, 159, 159, 163, 171], "ζ = 1/3*": [56, 56, 57, 59, 60, 60, 80, 80, 90, 97, 97, 99, 99, 101, 118, 119, 119, 123, 133, 133, 141, 146, 146, 149, 160, 165, 165], "ζ = 1/2": [49, 52, 53, 55, 67, 68, 78, 79, 84, 93, 96, 99, 103, 107, 112, 118, 121, 127, 128, 135, 137, 142, 150, 153, 160, 164, 165]}, "(0, 0, ζ)": {"ζ = 0": [0, 0, 0, 69, 70, 70, 72, 84, 84, 91, 99, 102, 102, 120, 120, 120, 121, 121, 126, 126, 140, 140, 150, 159, 159, 163, 171], "ζ = 1/4": [49, 49, 57, 61, 67, 67, 68, 85, 85, 96, 96, 103, 108, 108, 108, 123, 123, 126, 134, 134, 152, 155, 155, 159, 159, 159, 171], "ζ = 1/2": [22, 61, 61, 61, 70, 72, 72, 83, 83, 98, 98, 101, 101, 116, 120, 120, 123, 130, 130, 130, 141, 150, 164, 164, 166, 166, 182]}}, "density_of_states": {"bin_width_cm-1": 10, "percent_of_modes": [0, 0, 1, 2, 3, 5, 11, 6, 6, 7, 9, 8, 8, 8, 7, 7, 10, 2, 0]}, "mean_frequency_cm-1": 109, "mean_frequency_by_element_cm-1": {"Y": 129, "Au": 82, "In": 115}, "debye_temperature_of_the_mean_frequency_K": 208, "widest_gap_cm-1": 0, "zero_point_energy_meV_per_atom": 20.2, "vibrational_free_energy_meV_per_atom": {"50 K": 19, "100 K": 12, "200 K": -15, "298 K": -55, "600 K": -220, "1000 K": -499}, "vibrational_entropy_J_per_K_mol_atoms": {"50 K": 6.8, "100 K": 18.3, "200 K": 33.7, "298 K": 43.3, "600 K": 60.5, "1000 K": 73.1}, "isochoric_heat_capacity_J_per_K_mol_atoms": {"50 K": 12.2, "100 K": 20.2, "200 K": 23.6, "298 K": 24.3, "600 K": 24.8, "1000 K": 24.9}, "isochoric_specific_heat_at_298_K_J_per_g_K": 0.182, "mean_on_site_force_constant_N_per_m": {"Y": 92, "Au": 90, "In": 98}, "rms_displacement_along_one_axis_at_298_K_Å": {"Y": 0.087, "Au": 0.094, "In": 0.09}, "rms_displacement_along_one_axis_at_0_K_Å": {"Y": 0.04, "Au": 0.035, "In": 0.038}, "rms_displacement_by_axis_at_298_K_Å": {"Y": {"c": 0.085, "perpendicular to c": 0.088}, "Au": {"c": 0.108, "perpendicular to c": 0.087}, "In": {"c": 0.099, "perpendicular to c": 0.085}}}, "ground_state": {"method": "r²SCAN", "program": "dft", "energy_above_hull_meV_per_atom": 0, "magnetic_order": "none"}, "notes_on_the_results": {"notes": ["The zone's boundary is listed only where a wave doubles the cell. The softest mode there has 88% of its kinetic energy on Au and 12% on Y, and moves the atoms mostly along c. Au moves furthest.", "The spectrum has no gap wider than 6 cm⁻¹.", "The remaining notes are on the crystal's structure and ground state.", "Learned potentials relaxed some other structures of this formula and put them higher, and DFT didn't calculate them, so one may still be lower."]}, "run_times": {"this_property": ["r²SCAN single point (9 atoms, 768 k-points): 46 s on 4 vCPUs (AMD EPYC).", "r²SCAN single point, 39 runs: from 36 s (9 atoms, 768 k-points) to 4.9 min (36 atoms, 192 k-points) on 16 vCPUs (AMD EPYC), summing to 90 min.", "phonopy, phonon spectrum and thermal properties from given force constants (9 atoms): 1 s on 4 vCPUs (Intel Xeon).", "phonopy, phonon density of states from given force constants (9 atoms): 1 s on 4 vCPUs (Intel Xeon).", "phonopy, phonon dispersion from given force constants (9 atoms): 1 s on 4 vCPUs (Intel Xeon).", "Together these used 24 vCPU-hours."]}}